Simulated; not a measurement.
{"formula": "CaGaSi", "space_group": "P-6m2", "property": "orbital make-up of the electronic states", "method": {"name": "r²SCAN, with Löwdin's projections of the states", "program": "our DFT code", "known_error": "In our tests on 61 crystals, our DFT code and VASP agreed within 0.05 eV on a centre and 1 point on a share nine times in ten, but another choice of orbitals often changes a share by 10 to 60% of itself, and typically moves a centre by 0.1 eV, or by 0.3 for an early metal's d and 0.7 for a metal's p."}, "notes": ["Our DFT code projects the states on free atoms' orbitals, made orthogonal by Löwdin's method, and our own script averages over energy, so counts and shares are approximate.", "A shell's centre is the mean energy of the middle 80% of its filled states, over all its element's atoms, and its marks are the means around their 10% and 90% points. Its count includes its share of the bonds, so a formally empty shell has one too.", "Energies are from the Fermi level, and states are counted down to −17 eV. A shell may have gaps between its marks, so its centre is a mean and needn't be a level. Weight in a distant band can pull a mark far out, and the centre too.", "Densities of states are of both spins, and are converged to about 5%, except beside narrow peaks and in dips. Those at the Fermi level are averaged over about 0.1 eV, so beside a steep edge they take in its tail.", "The rest of the states lies in shells that aren't named, such as most elements' outer s, or in no orbital, as between the atoms. Most metals' empty p shells aren't projected on, so their neighbours' counts and shares take in part of that weight.", "The empty d shell of Ca is projected on for the shares, and not for the counts.", "The d shell of Ca is wide enough to take in part of the neighbours' states, so its weight at the Fermi level can be too high."], "structure": {"cell": {"a": 4.112, "c": 4.384}, "sites": [["Ca", "1a", 0, 0, 0], ["Ga", "1d", "1/3", "2/3", 0.5], ["Si", "1f", "2/3", "1/3", 0.5]], "relaxed_in": "r²SCAN", "starting_structure": "a calculated one from the Materials Project"}, "values": {"filled_shells": {"Ga 4s": {"electrons_per_atom": 1.1, "centre_eV": -8.04, "lower_mark_eV": -10.7, "upper_mark_eV": -4.1}, "Ga 4p": {"electrons_per_atom": 2.7, "centre_eV": -3.65, "lower_mark_eV": -8.8, "upper_mark_eV": -0.9}, "Si 3p": {"electrons_per_atom": 3.3, "centre_eV": -3.46, "lower_mark_eV": -7.4, "upper_mark_eV": -1.4}}, "states_at_the_fermi_level_per_eV_per_atom": 0.29, "mean_states_per_eV_per_atom_in_ranges_from_the_fermi_level": {"−1.5 to 0 eV": 0.25, "−0.3 to 0 eV": 0.29, "0 to 0.3 eV": 0.31, "0 to 1.5 eV": 0.39}, "shares_at_the_fermi_level_percent": {"Ca 3d": 46, "Ga 4p": 25, "Si 3p": 17, "Ga 4s": 4, "the rest": 8}, "states_at_the_fermi_level_per_eV_per_atom_of_its_element": {"Ca 3d": 0.39, "Ga 4s": 0.031, "Ga 4p": 0.22, "Si 3p": 0.15}}, "ground_state": {"method": "r²SCAN", "program": "our DFT code", "energy_above_hull_meV_per_atom": 3, "magnetic_order": "none"}, "notes_on_the_results": {"notes": ["Within 1.5 eV of the Fermi level the density of states, per eV and atom and averaged over about 0.1 eV, is highest (0.54) at the upper end of that range. Within 1.5 eV of the Fermi level it is lowest (0.18) at −0.85 eV."]}, "run_times": {"this_property": ["Our DFT code, r²SCAN single point with density of states, 2 runs (3 atoms, 800 k-points, 4,860-point k-mesh for the density of states): 16 to 19 s each on 4 vCPUs (AMD EPYC).", "Of these, the runs added for the analysis of the shells (methods run: r²SCAN) used 76 vCPU-seconds.", "Of these, the runs added for the analysis of the Fermi level (methods run: r²SCAN) used 64 vCPU-seconds.", "A calculation may also rest on runs that weren't added for it."]}}